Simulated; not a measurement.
{"formula": "Sc3Au4Si2", "space_group": "C2/m", "property": "plasma frequency and Fermi velocity", "method": {"name": "r²SCAN", "program": "The DFT code and BoltzTraP2 26.3.1", "known_error": "In our tests on 28 metals, its plasma frequencies missed the measured ones by 13% in the median and were mostly too high, most of all in the magnets Fe and FeSn, at 1.7 and 2.6 times the measured."}, "notes": ["BoltzTraP2 interpolated the bands from 908 irreducible k-points. The sums over the Fermi surface are at 300 K, without spin–orbit coupling. The plasma frequency is Drude's, unscreened. All electrons are taken to have one mean free path λ, which isn't calculated. Correlations that make electrons heavier are left out."], "structure": {"cell": {"a": 10.052, "b": 4.338, "c": 8.346, "beta": 116.2}, "sites": [["Sc", "2a", 0, 0, 0], ["Sc", "4i", 0.344, 0, 0.3194], ["Au", "4i", 0.0871, 0, 0.4086], ["Au", "4i", 0.2991, 0, 0.9449], ["Si", "4i", 0.3816, 0, 0.7122]], "relaxed_in": "r²SCAN", "starting_structure": "a calculated one from the Alexandria database"}, "values": {"plasma_frequency_eV": 3.46, "rms_fermi_velocity_1e5_m_per_s": 4.73, "resistivity_times_mean_free_path_1e-16_ohm_m2": 20.7, "lowest_plasma_frequency_eV": 3.12, "highest_plasma_frequency_eV": 3.67, "resistivity_times_mean_free_path_along_best_axis_1e-16_ohm_m2": 18.0, "resistivity_times_mean_free_path_along_worst_axis_1e-16_ohm_m2": 24.9}, "ground_state": {"method": "r²SCAN", "program": "dft", "energy_above_hull_meV_per_atom": 82, "magnetic_order": "none"}, "notes_on_the_results": {"notes": ["The plasma frequency is 3.67 eV at 4° from the normal to the ab plane, 3.56 along b and 3.12 at 4° from a, with a root mean square of 3.46. On their own k-mesh, these sums have 0.37 states per eV and atom at the Fermi level.", "The resistivity times λ is 18.0 × 10⁻¹⁶ Ω m² at 13° from the normal to the ab plane, 20.1 along b and 24.9 at 13° from a, with a harmonic mean of 20.7."]}, "run_times": {"this_property": ["r²SCAN single point with band energies, 5 runs (9 atoms, 288 k-points): from 6 s (bands at 124 k-points) to 39 s (bands at 320 k-points) on 16 vCPUs, summing to 1.7 min.", "BoltzTraP2, band interpolation and Boltzmann transport, 3 runs (9 atoms, 6 bands): from 7 s (124 irreducible k-points) to 11 s (908 irreducible k-points) on 4 vCPUs (AMD EPYC), summing to 27 s.", "Together these used 30 vCPU-minutes."]}}